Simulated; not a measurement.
{"material": "Ag(111) on Mo₅Si₃(101) (W₅Si₃ structure)", "family": "metal films on silicides and a germanide", "design": {"metal": "Ag(111)", "substrate": "Mo5Si3(101)"}, "interface": "Ag(111) on Mo₅Si₃(101) (W₅Si₃ structure)", "metal_structure": "fcc", "model": "A clean film on a clean face, at 0 K. It is strained to a common cell with at least six of its atoms to a layer, and never to a smaller one or a multiple of that, even where the two lattices match, so it usually meets the face at many different sites. The work of adhesion is the work to part them, or twice the metal's surface energy if that is less. The contact angle follows from it by the Young–Dupré equation.", "method": "r²SCAN+rVV10 with PAW at 450 eV, in the DFT code. The learned potential PET-MAD searched for the face's reconstruction and the film's placing, and DFT relaxed the lowest that it found, with the ceramic's lower half held and the film's outer layers rigid. There is no dipole correction. Each material's crystal and surface energy, and an insulator's band edges, were calculated once beforehand, and aren't among this design's timed runs.", "check_against_measurements": {"summary": "No measurement of wetting was found for these crystals, so the values are unchecked. On insulating oxides and halides, the same method's changes were 0.73 J/m² off, against 0.84 for predicting none.", "properties": {}}, "work_of_adhesion_J_per_m2": 2.43, "work_to_part_J_per_m2": 2.43, "work_to_part_before_sides_relax_J_per_m2": 2.71, "work_to_part_by_PET_MAD_J_per_m2": 1.95, "given_back_as_sides_relax_J_per_m2": {"film": 0.21, "ceramic": 0.07}, "contact_angle_degrees": 16, "metal_surface_energy_J_per_m2": 1.24, "ceramic_surface_energy_mean_of_both_faces_J_per_m2": 2.74, "first_layer_above_highest_ceramic_atom_angstrom": 2.03, "first_layer_to_nearest_ceramic_atom": {"Ag–Mo": {"least_angstrom": 2.6, "mean_angstrom": 2.91, "film_atoms": 15, "film_atoms_near_the_least": 9, "near_means_within_angstrom": 0.35}, "Ag–Si": {"least_angstrom": 2.55, "mean_angstrom": 3.06, "film_atoms": 15, "film_atoms_near_the_least": 9, "near_means_within_angstrom": 0.35}}, "in_the_top_angstrom_of_a_cell_of_the_bare_face": "4 Mo and 3 Si", "area_angstrom2": 103.9, "film_principal_strains": [0.0296, -0.0645], "angle_as_laid_between_film_shortest_in_plane_bond_and_face_shortest_repeat_degrees": 0.0, "k_mesh": [4, 2, 1], "crystals": ["Mo₅Si₃ is indexed in I4/mcm, with a = 9.626 Å, c = 4.884 Å, as DFT relaxed it. It started from the Crystallography Open Database's entry 1537674, which PET-MAD relaxed first."], "structure_relaxed_by_PET_MAD": {"cell_angstrom": [[7.231, 0.0, 0.0], [-1.649, 14.369, 0.0], [0.0, 0.0, 27.814]], "elements": ["Mo", "Mo", "Si", "Si", "Mo", "Mo", "Mo", "Mo", "Si", "Si", "Mo", "Mo", "Si", "Si", "Mo", "Mo", "Mo", "Mo", "Si", "Si", "Mo", "Mo", "Mo", "Mo", "Si", "Si", "Mo", "Mo", "Si", "Si", "Mo", "Mo", "Mo", "Mo", "Si", "Si", "Mo", "Mo", "Mo", "Mo", "Si", "Si", "Mo", "Mo", "Si", "Si", "Mo", "Mo", "Mo", "Mo", "Si", "Si", "Mo", "Mo", "Mo", "Mo", "Si", "Si", "Mo", "Mo", "Si", "Si", "Mo", "Mo", "Ag", "Ag", "Ag", "Ag", "Ag", "Ag", "Ag", "Ag", "Ag", "Ag", "Ag", "Ag", "Ag", "Ag", "Ag", "Ag", "Ag", "Ag", "Ag", "Ag", "Ag", "Ag", "Ag", "Ag", "Ag", "Ag", "Ag", "Ag", "Ag", "Ag", "Ag", "Ag", "Ag", "Ag", "Ag", "Ag", "Ag", "Ag", "Ag", "Ag", "Ag", "Ag", "Ag", "Ag", "Ag", "Ag", "Ag", "Ag", "Ag", "Ag", "Ag", "Ag", "Ag", "Ag", "Ag", "Ag", "Ag", "Ag", "Ag", "Ag"], "positions_angstrom": [[0.215, 2.797, 5.5], [-0.61, 9.981, 5.5], [3.582, 5.387, 5.701], [2.758, 12.571, 5.701], [5.658, 6.907, 6.023], [4.833, 14.091, 6.023], [1.06, 5.315, 5.846], [0.235, 12.499, 5.846], [5.086, 1.884, 5.702], [4.262, 9.068, 5.702], [2.802, 2.996, 6.24], [1.978, 10.18, 6.24], [1.584, 0.743, 6.118], [0.76, 7.928, 6.118], [5.663, 4.274, 6.687], [4.839, 11.458, 6.687], [3.82, 0.226, 7.247], [2.996, 7.41, 7.247], [0.738, 3.684, 7.829], [-0.086, 10.868, 7.829], [6.723, 1.484, 7.934], [5.898, 8.668, 7.934], [0.332, 6.184, 8.036], [-0.492, 13.368, 8.036], [4.383, 2.569, 8.097], [3.559, 9.754, 8.097], [2.993, 4.809, 8.265], [2.168, 11.994, 8.265], [4.981, 6.298, 8.513], [4.156, 13.482, 8.513], [2.007, 1.771, 8.852], [1.182, 8.956, 8.852], [5.878, 4.126, 9.496], [5.049, 11.309, 9.504], [2.078, 6.793, 9.942], [1.262, 13.983, 9.899], [4.924, 1.118, 10.126], [4.08, 8.297, 10.121], [-0.496, 6.929, 10.311], [-1.324, 14.092, 10.339], [3.509, 3.326, 10.269], [2.682, 10.5, 10.294], [1.2, 4.424, 10.397], [0.371, 11.613, 10.395], [-0.048, 2.22, 10.571], [-0.893, 9.43, 10.573], [4.073, 5.713, 11.076], [3.248, 12.889, 11.052], [2.232, 1.631, 11.689], [1.367, 8.811, 11.7], [6.347, 5.115, 12.067], [5.446, 12.342, 12.184], [5.082, 2.899, 12.152], [4.239, 10.065, 12.213], [6.837, 0.599, 12.639], [5.962, 7.739, 12.513], [2.796, 4.025, 12.588], [1.99, 11.238, 12.652], [1.348, 6.14, 12.568], [0.558, 13.33, 12.426], [4.3, 0.459, 12.685], [3.406, 7.648, 12.718], [0.395, 3.109, 12.96], [-0.444, 10.354, 12.961], [5.854, 16.095, 15.341], [8.007, 18.087, 15.118], [6.19, 13.226, 14.878], [8.311, 15.188, 14.78], [3.386, 17.157, 15.031], [6.675, 10.38, 15.585], [8.748, 12.28, 15.081], [3.642, 14.244, 15.112], [7.154, 7.611, 15.036], [9.209, 9.436, 14.682], [4.132, 11.329, 14.891], [7.131, 4.854, 15.183], [9.659, 6.569, 15.237], [4.561, 8.513, 15.017], [4.662, 5.49, 14.074], [4.349, 15.596, 17.621], [6.588, 17.584, 17.586], [4.718, 12.714, 17.382], [6.904, 14.666, 17.511], [9.069, 16.555, 17.386], [5.023, 9.832, 17.649], [7.278, 11.882, 17.689], [9.429, 13.712, 17.496], [5.392, 6.904, 17.236], [7.605, 8.864, 17.627], [9.753, 10.811, 17.348], [5.702, 4.088, 17.52], [7.94, 6.072, 17.586], [10.155, 7.994, 17.547], [10.462, 5.079, 17.527], [2.808, 15.193, 19.961], [4.998, 17.109, 19.961], [3.137, 12.319, 19.961], [5.328, 14.235, 19.961], [7.518, 16.151, 19.961], [3.467, 9.446, 19.961], [5.658, 11.361, 19.961], [7.848, 13.277, 19.961], [3.797, 6.572, 19.961], [5.988, 8.488, 19.961], [8.178, 10.404, 19.961], [4.127, 3.698, 19.961], [6.317, 5.614, 19.961], [8.508, 7.53, 19.961], [8.838, 4.656, 19.961], [5.948, 15.832, 22.314], [8.139, 17.748, 22.314], [6.278, 12.958, 22.314], [8.469, 14.874, 22.314], [3.428, 16.79, 22.314], [6.608, 10.084, 22.314], [8.798, 12.0, 22.314], [3.758, 13.916, 22.314], [6.938, 7.211, 22.314], [9.128, 9.126, 22.314], [4.087, 11.042, 22.314], [7.267, 4.337, 22.314], [9.458, 6.253, 22.314], [4.417, 8.168, 22.314], [4.747, 5.295, 22.314]]}, "structure_relaxed_by_DFT": {"cell_angstrom": [[7.231, 0.0, 0.0], [-1.649, 14.369, 0.0], [0.0, 0.0, 27.814]], "elements": ["Mo", "Mo", "Si", "Si", "Mo", "Mo", "Mo", "Mo", "Si", "Si", "Mo", "Mo", "Si", "Si", "Mo", "Mo", "Mo", "Mo", "Si", "Si", "Mo", "Mo", "Mo", "Mo", "Si", "Si", "Mo", "Mo", "Si", "Si", "Mo", "Mo", "Mo", "Mo", "Si", "Si", "Mo", "Mo", "Mo", "Mo", "Si", "Si", "Mo", "Mo", "Si", "Si", "Mo", "Mo", "Mo", "Mo", "Si", "Si", "Mo", "Mo", "Mo", "Mo", "Si", "Si", "Mo", "Mo", "Si", "Si", "Mo", "Mo", "Ag", "Ag", "Ag", "Ag", "Ag", "Ag", "Ag", "Ag", "Ag", "Ag", "Ag", "Ag", "Ag", "Ag", "Ag", "Ag", "Ag", "Ag", "Ag", "Ag", "Ag", "Ag", "Ag", "Ag", "Ag", "Ag", "Ag", "Ag", "Ag", "Ag", "Ag", "Ag", "Ag", "Ag", "Ag", "Ag", "Ag", "Ag", "Ag", "Ag", "Ag", "Ag", "Ag", "Ag", "Ag", "Ag", "Ag", "Ag", "Ag", "Ag", "Ag", "Ag", "Ag", "Ag", "Ag", "Ag", "Ag", "Ag", "Ag", "Ag"], "positions_angstrom": [[0.215, 2.797, 5.5], [-0.61, 9.981, 5.5], [3.582, 5.387, 5.701], [2.758, 12.571, 5.701], [5.658, 6.907, 6.023], [4.833, 14.091, 6.023], [1.06, 5.315, 5.846], [0.235, 12.499, 5.846], [5.086, 1.884, 5.702], [4.262, 9.068, 5.702], [2.802, 2.996, 6.24], [1.978, 10.18, 6.24], [1.584, 0.743, 6.118], [0.76, 7.928, 6.118], [5.663, 4.274, 6.687], [4.839, 11.458, 6.687], [3.82, 0.226, 7.247], [2.996, 7.41, 7.247], [0.738, 3.684, 7.829], [-0.086, 10.868, 7.829], [6.723, 1.484, 7.934], [5.898, 8.668, 7.934], [0.332, 6.184, 8.036], [-0.492, 13.368, 8.036], [4.383, 2.569, 8.097], [3.559, 9.754, 8.097], [2.993, 4.809, 8.265], [2.168, 11.994, 8.265], [4.981, 6.298, 8.513], [4.156, 13.482, 8.513], [2.007, 1.771, 8.852], [1.182, 8.956, 8.852], [5.87, 4.124, 9.508], [5.044, 11.306, 9.514], [2.038, 6.774, 9.926], [1.228, 13.962, 9.859], [4.89, 1.076, 10.116], [4.041, 8.259, 10.111], [-0.509, 6.898, 10.315], [-1.331, 14.068, 10.349], [3.498, 3.314, 10.266], [2.668, 10.487, 10.291], [1.178, 4.396, 10.392], [0.34, 11.579, 10.396], [-0.087, 2.197, 10.56], [-0.934, 9.397, 10.557], [4.052, 5.697, 11.085], [3.212, 12.868, 11.055], [2.226, 1.606, 11.659], [1.362, 8.778, 11.675], [6.347, 5.114, 12.102], [5.435, 12.35, 12.206], [5.078, 2.922, 12.138], [4.205, 10.091, 12.22], [6.83, 0.621, 12.665], [5.947, 7.74, 12.517], [2.78, 3.993, 12.588], [1.939, 11.214, 12.635], [1.365, 6.168, 12.509], [0.561, 13.363, 12.392], [4.31, 0.464, 12.696], [3.416, 7.662, 12.749], [0.398, 3.098, 12.928], [-0.49, 10.321, 12.924], [5.857, 16.099, 15.29], [8.006, 18.104, 15.1], [6.176, 13.228, 14.823], [8.304, 15.205, 14.731], [3.399, 17.179, 14.996], [6.699, 10.404, 15.519], [8.74, 12.307, 15.036], [3.634, 14.247, 15.09], [7.166, 7.639, 14.995], [9.222, 9.451, 14.601], [4.14, 11.326, 14.885], [7.132, 4.882, 15.099], [9.65, 6.583, 15.198], [4.576, 8.538, 14.995], [4.647, 5.505, 14.075], [4.348, 15.604, 17.542], [6.578, 17.579, 17.514], [4.71, 12.722, 17.344], [6.898, 14.658, 17.424], [9.064, 16.552, 17.324], [5.013, 9.845, 17.554], [7.268, 11.889, 17.612], [9.422, 13.71, 17.438], [5.384, 6.921, 17.192], [7.592, 8.873, 17.552], [9.733, 10.806, 17.262], [5.702, 4.104, 17.44], [7.933, 6.072, 17.496], [10.142, 8.001, 17.484], [10.454, 5.082, 17.473], [2.803, 15.195, 19.852], [4.993, 17.111, 19.852], [3.132, 12.321, 19.852], [5.323, 14.237, 19.852], [7.514, 16.153, 19.852], [3.462, 9.448, 19.852], [5.653, 11.363, 19.852], [7.844, 13.279, 19.852], [3.792, 6.574, 19.852], [5.983, 8.49, 19.852], [8.173, 10.406, 19.852], [4.122, 3.7, 19.852], [6.312, 5.616, 19.852], [8.503, 7.532, 19.852], [8.833, 4.658, 19.852], [5.943, 15.834, 22.205], [8.134, 17.75, 22.205], [6.273, 12.96, 22.205], [8.464, 14.876, 22.205], [3.423, 16.792, 22.205], [6.603, 10.086, 22.205], [8.794, 12.002, 22.205], [3.753, 13.918, 22.205], [6.933, 7.213, 22.205], [9.123, 9.128, 22.205], [4.083, 11.044, 22.205], [7.263, 4.339, 22.205], [9.453, 6.255, 22.205], [4.412, 8.171, 22.205], [4.742, 5.297, 22.205]]}, "run_times": ["search of a film's placings with PET-MAD (124 atoms): 74 s on 16 vCPUs (Intel Xeon).", "r²SCAN+rVV10 relaxation of a slab, 5 runs (60 to 124 atoms): 53 to 518 s each on 16 vCPUs (AMD EPYC)."]}